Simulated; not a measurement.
{"material": "amorphous Hf₈₀Sc₁₄Y₆ oxide", "family": "amorphous high-κ oxides", "design": {"base": "Hf", "second": "Y", "second_percent": 6, "third": "Sc", "third_percent": 14, "fourth": null, "fourth_percent": 0, "nitrogen": 0}, "nominal_atomic_percent": {"Hf": 27.59, "O": 65.52, "Sc": 4.83, "Y": 2.07}, "method": "One cell of this glass, which learned potentials quenched from the melt and DFT then relaxed. One cell's values scatter about the glass's. Springs kept the hot anions from pairing. So fast a quench leaves more disorder than a real glass has, and the composition may really crystallise or unmix. VASP then calculated the cells in r²SCAN+rVV10 at one k-point, without spin. A cell counts as relaxed if no force is over 0.15 eV/Å. A learned potential proposes how the ions follow a strain or a field, and directions in which it slides are pinned. That can leave one cell's modulus a fifth too high. The moduli are Voigt's averages, an upper bound. Neighbours are counted within 1.32 times the cation's usual distance to its three nearest anions, and their means are over the cations. The mean bond length averages each kind of bond's median. The formation energy is from the elements' crystals and molecules, whose runs had their own cutoff and k-meshes, with no correction. The electrons' responses are plain r²SCAN's. The spectrum is of independent electrons on a finer mesh, with the empty bands raised by HSE06's shift. Tauc's line is fitted where α is 30,000 to 200,000 per cm, and no gap is given where it ends well below the cells' lowest transitions. The index is at 633 nm, from ε∞ in a finite field, with that spectrum's dispersion.", "check_against_measurements": {"summary": "Against measurements on dense films and bulk glasses of oxides and oxynitrides, this method's mean error, and its root-mean-square error in a change, were: density 1% low and 5% (45 cases); Young's modulus 18% low and 21% (29 cases); index 1% high and 3% (34 cases); dielectric constant κ 3% low and 37% (76 cases); Tauc gap 13% low and 23% (31 cases, and 1 with no value). Over amorphous materials of all sorts, they were 1% high and 2% for 50 bond lengths, and 1% high and 13% for 53 coordination numbers. No formation energy or thermal conductivity was compared.", "properties": {"density": {"bar": "met", "least_change_taken_as_resolved": "12%"}, "Young's modulus": {"bar": "missed, with an error in a change of 21% (23% among films), against a bar of 11% and 64% for predicting no change", "least_change_taken_as_resolved": "26%"}, "refractive index": {"bar": "missed, with an error in a change of 4.1% among films, against a bar of 3.5% and 19% for predicting no change", "least_change_taken_as_resolved": "7%"}, "dielectric constant κ": {"bar": "missed, with an error in a change of 37% (45% among films), against a bar of 15% and 90% for predicting no change", "least_change_taken_as_resolved": "57%"}, "Tauc gap": {"bar": "missed, with an error in a change of 23%, against a bar of 9% and 39% for predicting no change", "least_change_taken_as_resolved": "26%"}, "mean bond length": {"bar": "missed, with an error in a change of 2.7% among films, against a bar of 2% and 22% for predicting no change", "least_change_taken_as_resolved": "4%"}, "mean coordination number": {"bar": "missed, with an error in a change of 13% (15% among films), against a bar of 10% and 69% for predicting no change", "least_change_taken_as_resolved": "17%"}}}, "atoms_in_the_cell": {"Hf": 27, "O": 66, "Sc": 6, "Y": 2}, "density_g_per_cm3": 8.893, "youngs_modulus_gpa": 166.339, "mean_coordination": 6.714, "mean_bond_length_angstrom": 2.133, "formation_energy_ev_per_atom": -3.772, "static_dielectric_constant": 20.996, "refractive_index": 2.137, "tauc_gap_ev": 5.307, "bulk_modulus_gpa": 152.383, "shear_modulus_gpa": 63.099, "electronic_dielectric_constant": 4.433, "hse06_gap_between_levels_at_gamma_ev": 5.32, "failures": [], "structure_from_the_learned_potential": {"cubic_cell_side_angstrom": 10.59, "positions_angstrom": {"Hf": [[5.846, 0.066, 1.875], [6.296, 5.598, 10.417], [9.146, 0.128, 0.333], [6.967, 2.174, 9.415], [8.388, 5.242, 2.423], [8.911, 7.725, 8.267], [3.546, 6.825, 7.81], [0.536, 5.504, 10.587], [1.676, 3.407, 7.044], [6.121, 9.269, 9.17], [0.898, 8.661, 6.277], [4.169, 1.755, 4.316], [1.847, 3.56, 2.618], [3.503, 4.297, 9.631], [2.557, 0.191, 1.743], [3.561, 7.614, 0.584], [0.451, 7.955, 2.222], [4.129, 5.132, 4.682], [0.855, 5.852, 4.899], [3.18, 8.581, 4.209], [1.037, 9.203, 9.679], [9.152, 4.424, 7.92], [6.077, 7.681, 3.329], [6.297, 9.637, 5.943], [8.23, 6.266, 5.438], [9.615, 2.419, 2.317], [9.348, 0.612, 7.384]], "O": [[2.772, 9.759, 10.516], [1.249, 1.828, 1.398], [2.853, 1.991, 6.046], [7.429, 9.001, 7.593], [1.482, 5.583, 2.95], [9.876, 6.118, 9.101], [6.856, 1.612, 0.85], [2.625, 2.501, 8.823], [10.345, 10.184, 5.288], [7.282, 9.684, 0.602], [4.193, 1.234, 1.293], [5.194, 3.42, 10.279], [8.992, 0.536, 2.471], [0.354, 1.74, 6.831], [5.065, 5.525, 8.756], [7.604, 8.143, 5.023], [0.355, 3.918, 8.991], [10.223, 4.197, 1.49], [0.446, 9.811, 1.258], [2.288, 4.358, 5.069], [9.417, 2.086, 0.243], [5.238, 3.565, 5.273], [0.266, 0.47, 9.46], [2.018, 8.381, 8.05], [4.467, 5.808, 0.709], [4.924, 6.047, 6.29], [8.222, 3.37, 3.335], [2.36, 1.522, 3.478], [4.964, 9.522, 7.468], [8.64, 2.447, 7.943], [4.555, 7.97, 9.455], [2.496, 8.642, 2.292], [0.308, 2.728, 3.827], [2.073, 4.092, 0.531], [7.074, 4.312, 1.209], [5.928, 1.753, 3.269], [5.085, 8.627, 1.603], [5.8, 2.614, 7.764], [3.007, 4.767, 7.611], [5.011, 8.461, 4.984], [0.099, 4.612, 6.45], [5.526, 0.561, 9.429], [1.336, 7.428, 0.42], [7.274, 7.366, 9.695], [6.715, 9.744, 3.476], [9.135, 8.456, 2.658], [2.446, 7.041, 5.892], [2.329, 9.908, 5.488], [0.965, 7.914, 4.209], [3.896, 3.628, 3.019], [9.582, 8.711, 10.057], [10.234, 9.312, 7.766], [2.565, 6.16, 9.53], [9.729, 6.507, 1.256], [4.221, 6.742, 3.446], [4.012, 10.352, 3.36], [5.34, 0.839, 5.713], [6.895, 5.838, 3.949], [7.442, 4.306, 9.145], [9.589, 5.763, 4.048], [8.127, 0.374, 9.107], [7.993, 0.47, 5.804], [10.025, 7.181, 6.302], [7.863, 4.25, 6.131], [7.856, 6.205, 7.422], [7.003, 6.711, 1.66]], "Sc": [[8.266, 7.936, 0.816], [5.543, 3.006, 1.623], [8.736, 9.814, 4.017], [1.137, 1.092, 5.06], [0.841, 2.298, 10.085], [6.054, 4.578, 7.236]], "Y": [[4.207, 1.066, 7.719], [7.159, 2.449, 5.09]]}}, "structure_relaxed_by_dft": {"cubic_cell_side_angstrom": 10.569, "positions_angstrom": {"Hf": [[5.83, 0.069, 1.881], [6.282, 5.603, 10.381], [9.119, 0.12, 0.343], [6.951, 2.18, 9.405], [8.365, 5.228, 2.417], [8.914, 7.702, 8.233], [3.563, 6.83, 7.806], [0.562, 5.495, 10.539], [1.669, 3.416, 7.029], [6.146, 9.257, 9.154], [0.917, 8.647, 6.278], [4.145, 1.757, 4.321], [1.82, 3.569, 2.607], [3.51, 4.283, 9.6], [2.537, 0.188, 1.744], [3.554, 7.605, 0.597], [0.453, 7.881, 2.236], [4.115, 5.13, 4.652], [0.843, 5.858, 4.906], [3.177, 8.579, 4.205], [1.027, 9.176, 9.676], [9.123, 4.408, 7.906], [6.066, 7.666, 3.32], [6.297, 9.613, 5.93], [8.213, 6.244, 5.421], [9.586, 2.418, 2.304], [9.339, 0.596, 7.397]], "O": [[2.776, 9.717, 10.504], [1.224, 1.824, 1.399], [2.844, 2.003, 6.025], [7.45, 8.992, 7.572], [1.457, 5.622, 2.928], [9.863, 6.105, 9.075], [6.845, 1.606, 0.858], [2.623, 2.491, 8.795], [10.318, 10.171, 5.306], [7.257, 9.65, 0.619], [4.176, 1.226, 1.282], [5.201, 3.41, 10.252], [8.974, 0.529, 2.472], [0.356, 1.747, 6.832], [5.055, 5.518, 8.725], [7.597, 8.122, 5.01], [0.366, 3.912, 8.951], [10.242, 4.176, 1.491], [0.437, 9.775, 1.25], [2.27, 4.366, 5.042], [9.388, 2.085, 0.23], [5.213, 3.559, 5.267], [0.259, 0.474, 9.435], [2.036, 8.363, 8.056], [4.453, 5.779, 0.696], [4.915, 6.049, 6.26], [8.193, 3.37, 3.328], [2.342, 1.529, 3.467], [4.964, 9.47, 7.46], [8.631, 2.429, 7.951], [4.581, 7.942, 9.463], [2.47, 8.619, 2.29], [0.291, 2.736, 3.828], [2.073, 4.08, 0.523], [7.071, 4.3, 1.185], [5.905, 1.752, 3.26], [5.071, 8.61, 1.622], [5.785, 2.607, 7.742], [3.014, 4.764, 7.585], [5.005, 8.445, 4.966], [0.081, 4.618, 6.432], [5.521, 0.562, 9.408], [1.336, 7.411, 0.411], [7.277, 7.35, 9.662], [6.701, 9.733, 3.489], [9.122, 8.421, 2.651], [2.44, 7.038, 5.892], [2.333, 9.908, 5.494], [0.96, 7.925, 4.221], [3.882, 3.632, 3.006], [9.554, 8.699, 10.032], [10.243, 9.291, 7.77], [2.562, 6.144, 9.502], [9.709, 6.474, 1.225], [4.205, 6.744, 3.424], [3.989, 10.338, 3.351], [5.322, 0.827, 5.705], [6.873, 5.818, 3.935], [7.419, 4.305, 9.122], [9.574, 5.776, 4.02], [8.092, 0.35, 9.102], [7.972, 0.462, 5.805], [10.004, 7.174, 6.291], [7.844, 4.229, 6.122], [7.844, 6.188, 7.401], [6.985, 6.697, 1.648]], "Sc": [[8.261, 7.907, 0.81], [5.525, 3.01, 1.627], [8.726, 9.787, 4.012], [1.124, 1.096, 5.056], [0.838, 2.29, 10.055], [6.017, 4.558, 7.195]], "Y": [[4.192, 1.05, 7.707], [7.134, 2.424, 5.082]]}}, "run_times": ["melt and quench on the learned potential PET-MAD-S 1.6 (with VASP's single points, to correct its pressure), 6 runs (99 to 101 atoms): 6,806 to 11,150 s each on 4 vCPUs (AMD EPYC).", "r²SCAN+rVV10 relaxation in VASP, 6 runs (99 to 101 atoms): 392 to 2,817 s each on 16 vCPUs (AMD EPYC, Intel Xeon).", "r²SCAN response to a field in VASP, 4 runs (99 to 101 atoms): 1,156 to 2,611 s each on 16 vCPUs (AMD EPYC, Intel Xeon).", "r²SCAN+rVV10 force constants in VASP, 4 runs (99 to 101 atoms): 679 to 839 s each on 16 vCPUs (AMD EPYC, Intel Xeon).", "r²SCAN+rVV10 elastic constants in VASP, 6 runs (99 to 101 atoms): 1,111 to 3,958 s each on 16 vCPUs (AMD EPYC, Intel Xeon).", "HSE06 levels in VASP, 4 runs (99 to 101 atoms): 263 to 504 s each on 16 vCPUs (AMD EPYC).", "r²SCAN optical spectrum in VASP, 4 runs (99 to 101 atoms): 639 to 1,094 s each on 16 vCPUs (AMD EPYC)."]}